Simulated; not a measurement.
{"formula": "In8As7P", "space_group": "F-43m", "property": "self-trapping of a carrier as a small polaron", "of": {"carrier": "hole"}, "method": {"name": "r²SCAN+rVV10 supercell at one k-point, searched from several distortions in PBEsol, with the carrier's self-interaction avoided by taking its energy from an orbital of the distorted, neutral cell and its forces from a run with a twentieth of it", "program": "VASP 6.6.1, with our DFT code for the permittivities", "known_error": "In 34 cases in oxides and halides, of which only three were free holes, it agreed with measurement on whether a carrier traps itself."}, "notes": ["Only a few of the crystal's bonds and sites were distorted, so a trap elsewhere isn't ruled out."], "caution": "The crystal's structure or ground state is in some doubt; see the notes after the results.", "structure": {"cell": {"a": 12.114}, "sites": [["In", "16e", 0.1251, 0.1251, 0.1251], ["In", "16e", 0.6228, 0.6228, 0.6228], ["As", "4a", 0, 0, 0], ["As", "24g", 0.5004, 0.25, 0.25], ["P", "4b", 0.5, 0.5, 0.5]], "relaxed_in": "r²SCAN+rVV10", "starting_structure": "an ordered model of a disordered alloy, made by putting other elements into a structure from the Materials Project or the Crystallography Open Database and relaxing it with the learned potential PET-OMat"}, "values": {"trapping_energy_eV": 0.0}, "ground_state": {"method": "r²SCAN+rVV10", "program": "our DFT code", "energy_above_hull_meV_per_atom": 2, "magnetic_order": "none"}, "notes_on_the_results": {"notes": ["The supercell has 64 atoms, and its images lie 12.1 Å apart. In that cell, at one mean-value k-point, away from Γ, VASP relaxed four starting distortions with PBEsol, in which none bound the hole, and then the likeliest of them with r²SCAN+rVV10. In r²SCAN+rVV10, at that k-point, the undistorted cell's highest filled orbital is 69% on As, 25% on In and 6% on P, counting only what lies within spheres about the atoms.", "No self-trapped hole was found. From the likeliest starting structure it spread too far to count as localised in both functionals, even when the forces that it exerts on the atoms were artificially increased. So the trapping energy is given as 0. A large polaron, wider than the cell, isn't ruled out.", "A starting distortion around a single atom was calculated for As, In and P. A lower state may have been missed, since the starting structures covered one of the two sites of In.", "The remaining notes are on the crystal's structure and ground state.", "In r²SCAN+rVV10, a gap as narrow as this crystal's is often half the real one, or less."]}, "run_times": {"this_property": ["Our DFT code, r²SCAN single point, 2 runs (16 atoms): 9 s (3×3×3 k-mesh) and 18 s (5×5×5 k-mesh) on 4 vCPUs (AMD EPYC).", "Our DFT code, r²SCAN single point with band energies (16 atoms, 4×4×4 k-mesh, bands at 32 k-points): 14 s on 16 vCPUs (AMD EPYC).", "Our DFT code, r²SCAN single point with band energies, 2 runs (16 atoms, 4×4×4 k-mesh, bands at 2 k-points): 13 to 15 s each on 4 vCPUs (AMD EPYC).", "Our DFT code, r²SCAN DFPT permittivity and Born charges with their ground state (16 atoms, 3×3×3 k-mesh): 91 s on 16 vCPUs (AMD EPYC).", "Our DFT code, r²SCAN DFPT Γ-point phonons with their ground state (16 atoms, 3×3×3 k-mesh): 12 min on 16 vCPUs (AMD EPYC)."]}}